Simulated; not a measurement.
{"formula": "CaCuZn11", "space_group": "C2/m", "property": "optical response and colour of a metal", "method": {"name": "r²SCAN", "program": "dft", "known_error": "In our tests on 21 metals, its reflectance near 633 nm missed the measured one by 4 percentage points in the median, but by 19 to 28 in copper, TiN and AuAl₂, and in an earlier test by 38 in VN."}, "notes": ["The spectrum is that of independent particles, without local fields or spin–orbit coupling. The free electrons' damping isn't calculated, but taken as 0.1 eV. The transitions between bands are smeared by 0.1 eV, and their lifetimes, which would smooth peaks and dips, are left out.", "A reflectance is a flat surface's at normal incidence, and the colour is that of its mirror reflection in daylight. They and ε are means over polarisations. The film is free-standing and has that mean ε, and the sunlight is AM1.5G. The sphere is far smaller than the wavelength, and a value for a range is a mean over photon energy.", "The lowest plasmon is taken as the first energy at which ε₁ rises through zero with an ε₂ under 2, or under 5 if that zero is sharp. The strongest peak of energy loss can lie far higher. Over 8 eV ε₁ often grazes zero, so the plasmon can be many eV wide, and another zero could have counted. Its energy hasn't been tested against measurement."], "values": {"unscreened_plasma_energy_of_free_electrons_eV": 6.25, "least_unscreened_plasma_energy_over_polarisations_eV": 5.72, "polarisation_of_plasmon_and_onset": "in the direction in which the crystal conducts best", "lowest_plasmon_eV": 11.84, "interband_onset_eV": null, "reflectance_percent": {"450 nm": 72, "550 nm": 71, "633 nm": 71, "650 nm": 71}, "permittivity_at_633_nm": {"ε1": -15, "ε2": 27}, "interband_ε2": {"0.5 eV": 122, "0.75 eV": 70, "1 eV": 47, "1.25 eV": 30, "1.5 eV": 28, "2 eV": 26, "3 eV": 12, "5 eV": 4.1}, "plasmonic_quality_−ε1/ε2_at_633_nm": 0.57, "colour_CIELAB": {"L*": 88, "a*": 0, "b*": 0, "C*": 0}, "sunlight_absorbed_by_an_opaque_piece_percent": 24, "daylight_through_a_10_nm_film_percent": 15, "width_of_hyperbolic_range_eV": 0.0, "absorption_of_a_small_sphere_in_water_um2_per_um3": {"400 to 700 nm": 10, "700 to 1350 nm": 2.8}, "mean_interband_ε2_from_800_to_2500_nm": 53}, "structure": {"cell": {"a": 5.032, "b": 12.491, "c": 6.72, "beta": 111.91}, "sites": [["Ca", "2a", 0, 0, 0], ["Cu", "2d", 0, 0.5, 0.5], ["Zn", "2c", 0, 0, 0.5], ["Zn", "4e", 0.25, 0.25, 0], ["Zn", "8j", 0.108, 0.3904, 0.2234], ["Zn", "8j", 0.1875, 0.1749, 0.3568]], "relaxed_in": "r²SCAN", "starting_structure": "a calculated one from the Alexandria database"}, "ground_state": {"method": "r²SCAN", "program": "dft", "energy_above_hull_meV_per_atom": 43, "magnetic_order": "none"}, "notes_on_the_results": {"notes": ["The free electrons' plasma energy is 6.25 eV (7.2 at 3° from a, 5.7 along b and 5.7 nearly perpendicular to the ab plane). The plasmon is given for light polarised in the direction in which the crystal conducts best. With the transitions between bands, the lowest plasmon lies at 11.84 eV, where that polarisation's ε₁ rises through zero and ε₂, with the free electrons' part, is 0.78.", "For light polarised in the direction in which the crystal conducts best, the ε₂ of the transitions between bands is already over 1 at 0.3 eV, the lowest energy that is looked at, so no onset is given. A clear window, in which it stays under 1 just above the plasmon, is looked for only where the plasmon lies under 5 eV.", "At 633 nm, depending on the polarisation, the reflectance runs from 69 to 74%, a contrast of 5 points.", "The absorption of a small sphere of it in water has no strong, clear peak between 0.5 and 5 eV, but rises to 100 μm² per μm³ by 5 eV. The sphere's plasmon needs ε₁ near −3.5 and a small ε₂."]}, "run_times": {"this_property": ["r²SCAN single point with independent-particle optics (13 atoms, 375 k-points, 149 bands, k·p interpolation between the k-points): 71 s on 16 vCPUs (AMD EPYC)."]}}